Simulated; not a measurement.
{"formula": "Y6BiSb5", "space_group": "C2/m", "property": "electric field gradients and quadrupole couplings", "method": {"name": "r²SCAN+rVV10", "program": "dft", "known_error": "In our tests on 74 crystals, 83 quadrupole couplings of various elements lay typically 10% from the measured ones, and within 25% four times in five, though small ones can be far off."}, "notes": ["Spin–orbit coupling is left out, which can move the gradients at and beside Bi and Sb. In our tests it moved some heavy elements' by next to nothing, and Bi's in Bi₂Se₃ by over half."], "caution": "Some of these results are doubtful; see the notes after them.", "values": {"sites": null}, "structure": {"cell": {"a": 7.595, "b": 13.151, "c": 7.598, "beta": 109.44}, "sites": [["Y", "4i", 0.2528, 0, 0.7488], ["Y", "8j", 0.2477, 0.3317, 0.7481], ["Bi", "2a", 0, 0, 0], ["Sb", "2d", 0, 0.5, 0.5], ["Sb", "4g", 0, 0.3332, 0], ["Sb", "4h", 0, 0.1656, 0.5]], "relaxed_in": "r²SCAN+rVV10", "starting_structure": "a calculated one from the Alexandria database"}, "ground_state": {"method": "r²SCAN+rVV10", "program": "dft", "energy_above_hull_meV_per_atom": 0, "magnetic_order": "none"}, "notes_on_the_results": {"notes": ["The gradients are for atoms at rest. Vzz is the tensor's principal value of largest size, in 10²¹ V/m², and η its asymmetry. C_Q is the size of eQVzz/h, for ²⁰⁹Bi, which has spin 9/2 and Q = −422 mb (arXiv:2503.19488). A site's number counts its element's sites in the structure's order. None is given as a value, since a gradient at Bi didn't settle.", "The gradient at Bi didn't settle, since its Vzz of about −0.26 changes by 0.24 on a coarser mesh of k-points.", "Vzz at other sites: Y1 +0.12, Y2 +0.15, Sb1 −0.94, Sb2 +0.17, Sb3 +0.48. Vzz at Sb2 is unsure, since it changes much with the k-points.", "At another element's site that isn't called unsure, a coarser mesh of k-points may change the gradient by up to a quarter, or by 0.04 × 10²¹ V/m² where it is small."]}, "run_times": {"this_property": ["r²SCAN+rVV10 single point with electric field gradients, 2 runs (12 atoms, 800 eV cutoff): 41 s (256 k-points) and 75 s (576 k-points) on 16 vCPUs (AMD EPYC)."]}}